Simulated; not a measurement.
{"material": "amorphous Si₁O₁.₄₅N₀.₃₆ on Ge", "family": "amorphous insulators on silicon, germanium and other cubic channels", "design": {"channel": "Ge", "host": "Si", "guest": null, "share": 0.1, "nitrogen": 0.2}, "what": "one periodic stack of amorphous Si₁O₁.₄₅N₀.₃₆ and Ge(001), with two interfaces", "formula": "Ge88N22O87Si52", "method": "A stack is periodic, with two abrupt interfaces on Ge(001), and has no native oxide, interlayer, hydrogen or fixed charge. The insulator has just enough extra anions to take the electrons of the faces' cut bonds. The insulator was melted and quenched between the faces by the learned potential PET-MAD, with every mass set to 25 u, under restraints that keep the channel whole, its back bonds free of anions, the anions apart and the film unpolarised. Then r²SCAN relaxed it for up to about eight steps at one k-point, with the channel's inner planes held, and lined up the two sides by the potentials at their atoms. The insulator's edges are medians over 6 cells of the glass alone, which PET-MAD quenched and r²SCAN relaxed. They are from PBE0 with 1/ε∞ of exact exchange, in one snapshot of PET-MAD's zero-point and 300 K vibrations. The channel's edges are HSE06's at r²SCAN's lattice, with the valence edge raised as spin–orbit coupling raises r²SCAN's. The code is our DFT code, but for the channel's lattice and spin–orbit shift and the glass's ε∞, which are VASP's.", "check_against_measurements": {"summary": "This method failed its check, against internal photoemission from one group on 12 channels and photoemission from seven groups on silicon. Between channels, a change in the insulator's conduction edge over the channel's valence edge was 0.68 eV off (root mean square), where 0.5 was allowed and predicting no change gives 0.70. A change of insulator was 0.69 eV off for electrons, against 0.64, and 0.87 for holes, against 0.92. Without silica, both were about twice as far off as predicting no change. Against internal photoemission, the conduction edges of insulators other than silica lay 0.5 eV too low on silicon, on average, and 0.5 eV too high on germanium. Barriers for holes were 0.7 eV too high on average, and Al₂O₃'s and HfO₂'s on silicon 0.9 to 2.3 eV too high. Nine of the alloy channels weren't compared, SiGe among them. The channel's gap, which the barrier for electrons subtracts, is unchecked, as are the density, the permittivity and the bonds.", "properties": {}}, "caveats": ["The potential feels no long-range field, and it sets where the ions near the interface end up, and so the interface's dipole. Melting eight pairs again in r²SCAN moved their mean barriers by up to 0.7 eV, and the standard errors leave that out.", "A stack has a gap if r²SCAN gives it over 0.3 eV at its one k-point. The others are averaged in, and the mean is unsound if they are the majority.", "By our own rule, a cell is partly crystallised if its cations' strongest Bragg peak is over half a perfect crystal's. Glassy ones have 0.15 to 0.4 of it, and some lie between.", "The hybrid's gaps of these glasses can miss those of real films by about 2 eV either way. Silica's is 9.9 eV against a measured 8.9 (Afanas'ev and Stesmans, 2000)."], "this_stack": {"electron_barrier_ev": null, "hole_barrier_ev": null, "r2scan_gap_at_one_k_point_ev": 0.1}, "mean_of_all_stacks": {"electron_barrier_ev": null, "hole_barrier_ev": null, "percent_with_a_gap": 10.0}, "partly_crystallised": false, "strongest_bragg_peak_of_the_cations": 0.152, "mean_atom_of_the_channel_faces": {"bonds_to_insulator_anions": 1.938, "bonds_to_insulator_cations": 0.062, "bonds_along_the_face": 0.125, "share_with_under_four_bonds": 0.0}, "largest_force_left_ev_angstrom": 0.075, "quench_ps": 13.8, "structure_from_learned_potential": {"lattice_angstrom": [[11.361, 0.0, 0.0], [0.0, 11.361, 0.0], [0.0, 0.0, 32.68]], "sites_fractional": [["Ge", 0.9898, 0.9837, 0.4311], ["Ge", 0.2599, 0.2594, 0.4423], ["Ge", 0.0484, 0.5267, 0.4633], ["Ge", 0.2506, 0.7385, 0.4419], ["Ge", 0.5325, 0.032, 0.4288], ["Ge", 0.7011, 0.1835, 0.4291], ["Ge", 0.4757, 0.4579, 0.4362], ["Ge", 0.7815, 0.7774, 0.4341], ["Ge", 0.1167, 0.3847, 0.4012], ["Ge", 0.3695, 0.1272, 0.3923], ["Ge", 0.1331, 0.8676, 0.3924], ["Ge", 0.3745, 0.6158, 0.3957], ["Ge", 0.6255, 0.3621, 0.3924], ["Ge", 0.8718, 0.1191, 0.3883], ["Ge", 0.6287, 0.8727, 0.3903], ["Ge", 0.8911, 0.6137, 0.3976], ["Ge", 0.0004, 0.2559, 0.351], ["Ge", 0.2498, 0.998, 0.3489], ["Ge", 0.9995, 0.7456, 0.3493], ["Ge", 0.245, 0.4981, 0.3511], ["Ge", 0.496, 0.249, 0.3474], ["Ge", 0.7485, 0.995, 0.3451], ["Ge", 0.497, 0.7446, 0.3502], ["Ge", 0.7528, 0.5015, 0.3513], ["Ge", 0.125, 0.125, 0.3042], ["Ge", 0.375, 0.375, 0.3042], ["Ge", 0.125, 0.625, 0.3042], ["Ge", 0.375, 0.875, 0.3042], ["Ge", 0.625, 0.125, 0.3042], ["Ge", 0.875, 0.375, 0.3042], ["Ge", 0.625, 0.625, 0.3042], ["Ge", 0.875, 0.875, 0.3042], ["Ge", 0.0, 0.0, 0.2607], ["Ge", 0.25, 0.25, 0.2607], ["Ge", 0.0, 0.5, 0.2607], ["Ge", 0.25, 0.75, 0.2607], ["Ge", 0.5, 0.0, 0.2607], ["Ge", 0.75, 0.25, 0.2607], ["Ge", 0.5, 0.5, 0.2607], ["Ge", 0.75, 0.75, 0.2607], ["Ge", 0.125, 0.375, 0.2173], ["Ge", 0.375, 0.125, 0.2173], ["Ge", 0.125, 0.875, 0.2173], ["Ge", 0.375, 0.625, 0.2173], ["Ge", 0.625, 0.375, 0.2173], ["Ge", 0.875, 0.125, 0.2173], ["Ge", 0.625, 0.875, 0.2173], ["Ge", 0.875, 0.625, 0.2173], ["Ge", 0.0, 0.25, 0.1738], ["Ge", 0.25, 0.0, 0.1738], ["Ge", 0.0, 0.75, 0.1738], ["Ge", 0.25, 0.5, 0.1738], ["Ge", 0.5, 0.25, 0.1738], ["Ge", 0.75, 0.0, 0.1738], ["Ge", 0.5, 0.75, 0.1738], ["Ge", 0.75, 0.5, 0.1738], ["Ge", 0.125, 0.125, 0.1304], ["Ge", 0.375, 0.375, 0.1304], ["Ge", 0.125, 0.625, 0.1304], ["Ge", 0.375, 0.875, 0.1304], ["Ge", 0.625, 0.125, 0.1304], ["Ge", 0.875, 0.375, 0.1304], ["Ge", 0.625, 0.625, 0.1304], ["Ge", 0.875, 0.875, 0.1304], ["Ge", 0.0018, 0.0014, 0.0871], ["Ge", 0.2582, 0.2412, 0.0907], ["Ge", 0.9965, 0.5045, 0.0869], ["Ge", 0.2446, 0.7546, 0.0847], ["Ge", 0.4967, 0.0026, 0.0868], ["Ge", 0.7489, 0.2576, 0.0866], ["Ge", 0.4993, 0.5025, 0.0881], ["Ge", 0.7411, 0.7616, 0.0897], ["Ge", 0.1296, 0.3629, 0.0523], ["Ge", 0.3858, 0.1372, 0.0434], ["Ge", 0.1213, 0.884, 0.0396], ["Ge", 0.3705, 0.6216, 0.0449], ["Ge", 0.6346, 0.3933, 0.0437], ["Ge", 0.8802, 0.1344, 0.046], ["Ge", 0.6157, 0.8777, 0.0439], ["Ge", 0.8764, 0.6532, 0.0484], ["Ge", 0.0391, 0.2239, 0.0033], ["Ge", 0.2424, 0.0298, 0.0026], ["Ge", 0.952, 0.8052, 0.9985], ["Ge", 0.254, 0.4734, 0.0084], ["Ge", 0.4824, 0.298, 0.0028], ["Ge", 0.745, 0.0155, 0.0082], ["Ge", 0.5187, 0.7188, 0.0034], ["Ge", 0.7504, 0.5439, 0.0042], ["O", 0.9651, 0.8565, 0.6798], ["O", 0.8977, 0.6328, 0.8067], ["O", 0.4767, 0.5955, 0.6118], ["Si", 0.6193, 0.4609, 0.5184], ["O", 0.9233, 0.2852, 0.5231], ["O", 0.3268, 0.9696, 0.9625], ["O", 0.6785, 0.7041, 0.786], ["Si", 0.0487, 0.0475, 0.5964], ["O", 0.8271, 0.056, 0.8263], ["Si", 0.9093, 0.6306, 0.9256], ["O", 0.8723, 0.7171, 0.5412], ["O", 0.4975, 0.1446, 0.6129], ["O", 0.5641, 0.3845, 0.7549], ["O", 0.7688, 0.9239, 0.7041], ["Si", 0.1646, 0.7363, 0.8314], ["Si", 0.5791, 0.9823, 0.9018], ["O", 0.0822, 0.0147, 0.8226], ["O", 0.3726, 0.4904, 0.9051], ["Si", 0.0524, 0.4197, 0.7557], ["O", 0.8952, 0.8743, 0.4501], ["O", 0.197, 0.4299, 0.762], ["Si", 0.6839, 0.4372, 0.7318], ["O", 0.8382, 0.8299, 0.8311], ["Si", 0.7176, 0.0576, 0.6991], ["Si", 0.8353, 0.448, 0.6103], ["O", 0.1164, 0.5159, 0.9841], ["O", 0.019, 0.5404, 0.9136], ["Si", 0.1062, 0.083, 0.9232], ["Si", 0.4107, 0.3672, 0.9297], ["O", 0.2757, 0.7681, 0.7386], ["N", 0.898, 0.0664, 0.6031], ["O", 0.6345, 0.6313, 0.9825], ["N", 0.0456, 0.7496, 0.8658], ["O", 0.3373, 0.958, 0.817], ["Si", 0.0284, 0.5218, 0.6665], ["O", 0.4001, 0.1952, 0.6781], ["O", 0.3616, 0.9381, 0.6939], ["Si", 0.4786, 0.4756, 0.7282], ["Si", 0.3612, 0.145, 0.6306], ["Si", 0.8591, 0.1803, 0.6356], ["O", 0.1643, 0.4093, 0.8682], ["O", 0.8546, 0.7243, 0.7342], ["Si", 0.2373, 0.8974, 0.621], ["Si", 0.5676, 0.8721, 0.5796], ["O", 0.3516, 0.4443, 0.8225], ["O", 0.9099, 0.9343, 0.8942], ["O", 0.9293, 0.1976, 0.6794], ["O", 0.4874, 0.9891, 0.4786], ["Si", 0.7662, 0.8047, 0.5279], ["Si", 0.0451, 0.3695, 0.8438], ["O", 0.5109, 0.3816, 0.6378], ["O", 0.5637, 0.9447, 0.9508], ["N", 0.5391, 0.3031, 0.949], ["Si", 0.4804, 0.9636, 0.7186], ["O", 0.5987, 0.5277, 0.7049], ["Si", 0.3912, 0.9135, 0.5046], ["O", 0.0617, 0.236, 0.8296], ["O", 0.6547, 0.7808, 0.5576], ["N", 0.7265, 0.14, 0.6554], ["Si", 0.8701, 0.2435, 0.7214], ["O", 0.7128, 0.5628, 0.5284], ["O", 0.8925, 0.4989, 0.6517], ["Si", 0.7911, 0.2384, 0.5128], ["Si", 0.8084, 0.0193, 0.7773], ["N", 0.2939, 0.2857, 0.6237], ["O", 0.1027, 0.4011, 0.6521], ["O", 0.5156, 0.8132, 0.8241], ["Si", 0.3938, 0.3307, 0.6604], ["O", 0.1111, 0.9393, 0.9243], ["Si", 0.0168, 0.8451, 0.9065], ["Si", 0.5994, 0.8217, 0.7832], ["Si", 0.1452, 0.2984, 0.6194], ["O", 0.4342, 0.0557, 0.7549], ["N", 0.4008, 0.58, 0.7564], ["O", 0.0632, 0.0304, 0.4749], ["O", 0.3787, 0.4169, 0.6997], ["O", 0.6951, 0.3446, 0.508], ["O", 0.3044, 0.7705, 0.6146], ["O", 0.2847, 0.7764, 0.8555], ["O", 0.091, 0.1633, 0.6248], ["N", 0.7837, 0.1282, 0.7419], ["O", 0.7737, 0.2644, 0.9238], ["Si", 0.648, 0.2053, 0.9372], ["O", 0.2625, 0.158, 0.8049], ["Si", 0.0073, 0.3864, 0.5423], ["O", 0.1088, 0.8075, 0.7932], ["O", 0.7437, 0.1581, 0.5506], ["O", 0.9055, 0.5584, 0.4838], ["O", 0.8142, 0.9365, 0.5369], ["O", 0.8497, 0.9203, 0.9848], ["O", 0.2129, 0.2002, 0.4898], ["Si", 0.3077, 0.4112, 0.8677], ["N", 0.0701, 0.6536, 0.6514], ["O", 0.1792, 0.8589, 0.6719], ["O", 0.6986, 0.4911, 0.6118], ["Si", 0.8537, 0.5797, 0.5299], ["N", 0.141, 0.1293, 0.9729], ["O", 0.3719, 0.3586, 0.4585], ["O", 0.7729, 0.511, 0.7602], ["N", 0.5077, 0.8251, 0.742], ["N", 0.4447, 0.9192, 0.8911], ["O", 0.0219, 0.5068, 0.7184], ["O", 0.8337, 0.6605, 0.8854], ["O", 0.4556, 0.8905, 0.5485], ["O", 0.5374, 0.4376, 0.5582], ["O", 0.5408, 0.5102, 0.481], ["Si", 0.8154, 0.9458, 0.8578], ["O", 0.4288, 0.7596, 0.9609], ["O", 0.2719, 0.9871, 0.5122], ["Si", 0.4286, 0.8912, 0.9423], ["Si", 0.0559, 0.7947, 0.6481], ["Si", 0.7797, 0.0332, 0.5711], ["Si", 0.557, 0.478, 0.6051], ["Si", 0.2858, 0.5204, 0.7859], ["O", 0.0125, 0.4447, 0.8042], ["O", 0.1005, 0.3388, 0.5749], ["Si", 0.0737, 0.9402, 0.7799], ["N", 0.3526, 0.3783, 0.9792], ["O", 0.9803, 0.2948, 0.7482], ["N", 0.2982, 0.0234, 0.6181], ["N", 0.9341, 0.9414, 0.7603], ["O", 0.6, 0.1232, 0.9005], ["Si", 0.8002, 0.6457, 0.7703], ["O", 0.7144, 0.7746, 0.4826], ["O", 0.2024, 0.6118, 0.8115], ["Si", 0.1534, 0.1323, 0.8358], ["O", 0.1429, 0.6515, 0.4677], ["N", 0.8642, 0.5324, 0.9636], ["N", 0.7942, 0.1558, 0.4707], ["O", 0.0965, 0.0798, 0.5508], ["Si", 0.8847, 0.8563, 0.7189], ["O", 0.986, 0.3282, 0.9565], ["N", 0.9107, 0.486, 0.5656], ["O", 0.9367, 0.3546, 0.8772], ["O", 0.8486, 0.3055, 0.6126], ["O", 0.6848, 0.9393, 0.7814], ["Si", 0.6024, 0.0745, 0.6352], ["O", 0.0906, 0.4428, 0.5065], ["O", 0.7693, 0.3418, 0.7117], ["Si", 0.3111, 0.0449, 0.779], ["O", 0.1857, 0.1216, 0.8845], ["Si", 0.9068, 0.7142, 0.8459], ["O", 0.3572, 0.29, 0.891], ["Si", 0.9115, 0.268, 0.9145], ["Si", 0.0061, 0.4747, 0.9572], ["Si", 0.4274, 0.715, 0.632], ["O", 0.3482, 0.7941, 0.4804], ["Si", 0.4058, 0.7135, 0.7294], ["O", 0.6772, 0.1327, 0.9793], ["Si", 0.1609, 0.075, 0.5069], ["N", 0.5758, 0.0232, 0.6865], ["N", 0.1928, 0.9867, 0.7503], ["Si", 0.2436, 0.8888, 0.7144], ["N", 0.0882, 0.8994, 0.6084], ["O", 0.9755, 0.1423, 0.9157], ["Si", 0.397, 0.8624, 0.8458], ["N", 0.6548, 0.985, 0.5968], ["N", 0.9734, 0.7542, 0.9459], ["O", 0.5216, 0.8179, 0.6228], ["O", 0.4171, 0.688, 0.6809], ["O", 0.6885, 0.9281, 0.8784]]}, "structure_after_r2scan": {"lattice_angstrom": [[11.361, 0.0, 0.0], [0.0, 11.361, 0.0], [0.0, 0.0, 32.68]], "sites_fractional": [["Ge", 0.9877, 0.9867, 0.4281], ["Ge", 0.2575, 0.2569, 0.4395], ["Ge", 0.0552, 0.5174, 0.4616], ["Ge", 0.2503, 0.7382, 0.4383], ["Ge", 0.5351, 0.0357, 0.4283], ["Ge", 0.7019, 0.1837, 0.4276], ["Ge", 0.4733, 0.4584, 0.4328], ["Ge", 0.7769, 0.7801, 0.431], ["Ge", 0.1153, 0.3837, 0.3985], ["Ge", 0.3688, 0.1244, 0.3908], ["Ge", 0.1319, 0.8696, 0.3915], ["Ge", 0.3746, 0.6168, 0.394], ["Ge", 0.6229, 0.3606, 0.3922], ["Ge", 0.8688, 0.1221, 0.3868], ["Ge", 0.6228, 0.8762, 0.3879], ["Ge", 0.8768, 0.6197, 0.3924], ["Ge", 0.9989, 0.2547, 0.3494], ["Ge", 0.2494, 0.9968, 0.3475], ["Ge", 0.0012, 0.746, 0.3484], ["Ge", 0.2455, 0.4976, 0.3498], ["Ge", 0.4956, 0.2478, 0.3468], ["Ge", 0.7492, 0.994, 0.3441], ["Ge", 0.497, 0.7435, 0.3487], ["Ge", 0.7475, 0.4955, 0.3495], ["Ge", 0.125, 0.125, 0.3042], ["Ge", 0.375, 0.375, 0.3042], ["Ge", 0.125, 0.625, 0.3042], ["Ge", 0.375, 0.875, 0.3042], ["Ge", 0.625, 0.125, 0.3042], ["Ge", 0.875, 0.375, 0.3042], ["Ge", 0.625, 0.625, 0.3042], ["Ge", 0.875, 0.875, 0.3042], ["Ge", 0.0, 0.0, 0.2607], ["Ge", 0.25, 0.25, 0.2607], ["Ge", 0.0, 0.5, 0.2607], ["Ge", 0.25, 0.75, 0.2607], ["Ge", 0.5, 0.0, 0.2607], ["Ge", 0.75, 0.25, 0.2607], ["Ge", 0.5, 0.5, 0.2607], ["Ge", 0.75, 0.75, 0.2607], ["Ge", 0.125, 0.375, 0.2173], ["Ge", 0.375, 0.125, 0.2173], ["Ge", 0.125, 0.875, 0.2173], ["Ge", 0.375, 0.625, 0.2173], ["Ge", 0.625, 0.375, 0.2173], ["Ge", 0.875, 0.125, 0.2173], ["Ge", 0.625, 0.875, 0.2173], ["Ge", 0.875, 0.625, 0.2173], ["Ge", 0.0, 0.25, 0.1738], ["Ge", 0.25, 0.0, 0.1738], ["Ge", 0.0, 0.75, 0.1738], ["Ge", 0.25, 0.5, 0.1738], ["Ge", 0.5, 0.25, 0.1738], ["Ge", 0.75, 0.0, 0.1738], ["Ge", 0.5, 0.75, 0.1738], ["Ge", 0.75, 0.5, 0.1738], ["Ge", 0.125, 0.125, 0.1304], ["Ge", 0.375, 0.375, 0.1304], ["Ge", 0.125, 0.625, 0.1304], ["Ge", 0.375, 0.875, 0.1304], ["Ge", 0.625, 0.125, 0.1304], ["Ge", 0.875, 0.375, 0.1304], ["Ge", 0.625, 0.625, 0.1304], ["Ge", 0.875, 0.875, 0.1304], ["Ge", 0.0031, 0.0003, 0.0862], ["Ge", 0.2576, 0.2408, 0.0898], ["Ge", 0.997, 0.5037, 0.0861], ["Ge", 0.246, 0.7523, 0.0839], ["Ge", 0.4969, 0.0012, 0.0858], ["Ge", 0.7504, 0.2567, 0.0859], ["Ge", 0.5007, 0.501, 0.087], ["Ge", 0.7433, 0.7595, 0.0884], ["Ge", 0.1275, 0.3603, 0.05], ["Ge", 0.3832, 0.1345, 0.041], ["Ge", 0.1207, 0.8808, 0.0374], ["Ge", 0.3707, 0.6181, 0.0425], ["Ge", 0.6343, 0.3896, 0.0412], ["Ge", 0.8805, 0.1324, 0.0444], ["Ge", 0.6163, 0.8754, 0.0415], ["Ge", 0.8767, 0.6501, 0.0455], ["Ge", 0.0398, 0.2202, 1.0], ["Ge", 0.2408, 0.0261, 0.9993], ["Ge", 0.9527, 0.8011, 0.9946], ["Ge", 0.2544, 0.4673, 0.0057], ["Ge", 0.4821, 0.294, 0.9999], ["Ge", 0.7487, 0.0109, 0.0056], ["Ge", 0.519, 0.7162, 0.0001], ["Ge", 0.7494, 0.542, 0.001], ["O", 0.962, 0.846, 0.6753], ["O", 0.8954, 0.6293, 0.8015], ["O", 0.4744, 0.5853, 0.6072], ["Si", 0.6215, 0.4517, 0.5146], ["O", 0.9261, 0.2786, 0.5192], ["O", 0.3232, 0.9633, 0.9591], ["O", 0.6732, 0.6968, 0.7817], ["Si", 0.049, 0.0387, 0.5937], ["O", 0.8222, 0.048, 0.8217], ["Si", 0.9088, 0.6247, 0.9217], ["O", 0.8742, 0.7102, 0.5347], ["O", 0.4934, 0.1293, 0.608], ["O", 0.5605, 0.3757, 0.7505], ["O", 0.7674, 0.9188, 0.6985], ["Si", 0.1624, 0.73, 0.8273], ["Si", 0.5767, 0.9797, 0.8986], ["O", 0.0775, 0.008, 0.8179], ["O", 0.3738, 0.4826, 0.9008], ["Si", 0.0506, 0.4144, 0.7522], ["O", 0.8942, 0.8725, 0.4442], ["O", 0.1953, 0.4216, 0.7583], ["Si", 0.6799, 0.4296, 0.7276], ["O", 0.8318, 0.8223, 0.8274], ["Si", 0.7152, 0.0521, 0.6949], ["Si", 0.835, 0.4406, 0.6065], ["O", 0.1204, 0.5095, 0.9791], ["O", 0.0197, 0.5354, 0.9104], ["Si", 0.1022, 0.0789, 0.9195], ["Si", 0.41, 0.3603, 0.9265], ["O", 0.2728, 0.7597, 0.7339], ["N", 0.8978, 0.0592, 0.5992], ["O", 0.6346, 0.6292, 0.9785], ["N", 0.0425, 0.745, 0.8612], ["O", 0.3329, 0.9536, 0.8133], ["Si", 0.0281, 0.5141, 0.663], ["O", 0.3995, 0.1843, 0.6737], ["O", 0.3593, 0.9292, 0.6888], ["Si", 0.4749, 0.4666, 0.7239], ["Si", 0.3579, 0.1341, 0.6266], ["Si", 0.8576, 0.1738, 0.6317], ["O", 0.1646, 0.4003, 0.8638], ["O", 0.8462, 0.7164, 0.7285], ["Si", 0.2348, 0.8873, 0.6173], ["Si", 0.5686, 0.8614, 0.5767], ["O", 0.351, 0.4354, 0.8185], ["O", 0.9076, 0.9298, 0.8893], ["O", 0.9259, 0.1927, 0.6754], ["O", 0.493, 0.9849, 0.4769], ["Si", 0.7651, 0.797, 0.5248], ["Si", 0.0437, 0.3631, 0.8399], ["O", 0.5103, 0.3695, 0.633], ["O", 0.5604, 0.9439, 0.9476], ["N", 0.5385, 0.2966, 0.9459], ["Si", 0.4769, 0.9558, 0.7144], ["O", 0.5946, 0.5182, 0.7], ["Si", 0.3937, 0.9104, 0.502], ["O", 0.0562, 0.2299, 0.8246], ["O", 0.6559, 0.7693, 0.5547], ["N", 0.7238, 0.1331, 0.6506], ["Si", 0.8669, 0.2379, 0.7177], ["O", 0.7162, 0.5544, 0.522], ["O", 0.8922, 0.4909, 0.6478], ["Si", 0.7942, 0.2302, 0.5099], ["Si", 0.8047, 0.0111, 0.773], ["N", 0.2927, 0.2759, 0.6194], ["O", 0.1014, 0.3926, 0.6491], ["O", 0.5107, 0.8095, 0.8197], ["Si", 0.393, 0.3197, 0.6561], ["O", 0.1079, 0.9351, 0.92], ["Si", 0.0139, 0.8409, 0.9021], ["Si", 0.5949, 0.815, 0.779], ["Si", 0.1443, 0.2893, 0.6172], ["O", 0.4287, 0.0478, 0.7503], ["N", 0.3971, 0.5709, 0.7517], ["O", 0.0674, 0.0217, 0.4718], ["O", 0.3767, 0.4075, 0.6947], ["O", 0.6959, 0.3349, 0.5029], ["O", 0.3045, 0.762, 0.6099], ["O", 0.2822, 0.7712, 0.8512], ["O", 0.0879, 0.1555, 0.6221], ["N", 0.7819, 0.1212, 0.7376], ["O", 0.7718, 0.2652, 0.9196], ["Si", 0.6495, 0.2011, 0.9339], ["O", 0.256, 0.152, 0.7999], ["Si", 0.0088, 0.3784, 0.5401], ["O", 0.1071, 0.7997, 0.7886], ["O", 0.7436, 0.1486, 0.5464], ["O", 0.9096, 0.55, 0.4784], ["O", 0.8118, 0.9293, 0.5327], ["O", 0.8518, 0.917, 0.9807], ["O", 0.2084, 0.198, 0.4862], ["Si", 0.308, 0.4029, 0.864], ["N", 0.0699, 0.6437, 0.6453], ["O", 0.1776, 0.8483, 0.6677], ["O", 0.6984, 0.4842, 0.6071], ["Si", 0.8564, 0.5717, 0.5251], ["N", 0.1385, 0.1244, 0.969], ["O", 0.3671, 0.3593, 0.4532], ["O", 0.7685, 0.5049, 0.7556], ["N", 0.5046, 0.8167, 0.7373], ["N", 0.4425, 0.9154, 0.8876], ["O", 0.0216, 0.5021, 0.7147], ["O", 0.8334, 0.6503, 0.881], ["O", 0.4573, 0.88, 0.545], ["O", 0.5399, 0.4287, 0.5541], ["O", 0.5414, 0.5032, 0.4778], ["Si", 0.8108, 0.9391, 0.8537], ["O", 0.43, 0.7551, 0.9571], ["O", 0.2765, 0.988, 0.5079], ["Si", 0.4271, 0.8875, 0.939], ["Si", 0.0536, 0.7851, 0.6442], ["Si", 0.7796, 0.0245, 0.568], ["Si", 0.5565, 0.4686, 0.6015], ["Si", 0.2839, 0.5123, 0.7824], ["O", 0.0105, 0.4399, 0.8005], ["O", 0.1002, 0.3289, 0.5722], ["Si", 0.07, 0.9321, 0.7757], ["N", 0.3527, 0.3735, 0.9757], ["O", 0.9775, 0.2909, 0.7437], ["N", 0.2899, 0.0159, 0.6126], ["N", 0.9301, 0.9322, 0.7558], ["O", 0.6015, 0.1199, 0.8968], ["Si", 0.7953, 0.6397, 0.7659], ["O", 0.7111, 0.7727, 0.4791], ["O", 0.2014, 0.6054, 0.8073], ["Si", 0.1477, 0.1259, 0.8313], ["O", 0.1431, 0.6464, 0.462], ["N", 0.8638, 0.5281, 0.9601], ["N", 0.8035, 0.1514, 0.4665], ["O", 0.0959, 0.073, 0.5478], ["Si", 0.8804, 0.8484, 0.7144], ["O", 0.9853, 0.3244, 0.9532], ["N", 0.9109, 0.4792, 0.5613], ["O", 0.9371, 0.3504, 0.8737], ["O", 0.8485, 0.298, 0.6073], ["O", 0.6804, 0.9322, 0.7758], ["Si", 0.6003, 0.0652, 0.6314], ["O", 0.0954, 0.4349, 0.5046], ["O", 0.7652, 0.3348, 0.707], ["Si", 0.3062, 0.0382, 0.7748], ["O", 0.1798, 0.1165, 0.88], ["Si", 0.9036, 0.7075, 0.8415], ["O", 0.3567, 0.282, 0.8877], ["Si", 0.9099, 0.2656, 0.9113], ["Si", 0.006, 0.4711, 0.9542], ["Si", 0.4258, 0.7047, 0.6283], ["O", 0.35, 0.7947, 0.4756], ["Si", 0.4028, 0.705, 0.7252], ["O", 0.6859, 0.1268, 0.9746], ["Si", 0.1614, 0.0709, 0.5045], ["N", 0.5735, 0.0164, 0.6826], ["N", 0.1888, 0.9792, 0.7456], ["Si", 0.2418, 0.8811, 0.7103], ["N", 0.0858, 0.8886, 0.604], ["O", 0.9714, 0.1387, 0.9123], ["Si", 0.3936, 0.8587, 0.8423], ["N", 0.6547, 0.9754, 0.593], ["N", 0.9699, 0.7501, 0.9415], ["O", 0.5217, 0.8066, 0.6194], ["O", 0.4135, 0.6775, 0.6768], ["O", 0.6842, 0.9229, 0.8747]]}, "definitions": "The barrier for holes is the channel's valence edge less the insulator's, and that for electrons is the insulator's conduction edge less the channel's. By our own rule, the glass's valence edge passes over one filled level for every 20 anions, which in oxides usually puts it 0.2 to 0.7 eV under the highest, and with nitrogen can put it further. Its conduction edge passes over up to as many empty levels that are spread over fewer than ten atoms.", "notes_on_the_results": {"why_null": "Most of this design's stacks have no gap, so charge can cross their interfaces and pin the line-up. The mean barriers are left null, as are those of each stack with no gap."}, "run_times": ["r²SCAN and HSE06 on the channel's crystal in our DFT code (8 atoms): 44 s on 16 vCPUs (Intel Xeon).", "melt, quench and vibrations of the glass with PET-MAD, 6 runs (121 atoms): 1,526 to 1,768 s each on 4 vCPUs (Intel Xeon).", "r²SCAN relaxation of the glass in our DFT code, 6 runs (121 atoms): 119 to 493 s each on 16 vCPUs (AMD EPYC, Intel Xeon).", "levels of the glass in our DFT code, once with HSE06 and twice with dielectric-dependent PBE0, 6 runs (121 atoms): 172 to 542 s each on 16 vCPUs (AMD EPYC, Intel Xeon).", "melt and quench of the insulator on the channel with PET-MAD, 10 runs (249 atoms): 1,104 to 3,005 s each on 16 vCPUs (AMD EPYC, Intel Xeon).", "r²SCAN relaxation of the stack in our DFT code, 10 runs (249 atoms): 272 to 632 s each on 16 vCPUs (AMD EPYC, Intel Xeon)."]}